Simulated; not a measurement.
{"formula": "YRhCu", "space_group": "Cmcm", "property": "Bader charges", "method": {"name": "r²SCAN, with Bader's analysis of the density", "program": "our DFT code", "known_error": "In our tests on over 100 crystals, our DFT code's and VASP's mean charges of an element differed by 0.01 e in the median, and by about 0.3 e at most, in perchlorates, where our DFT code's match a calculation with all the electrons."}, "notes": ["A Bader charge is not an oxidation state: in a salt it's usually smaller, and in an alloy it also counts how the atoms share the space.", "Our own script averages the atoms' charges, and gives any maximum of the density on a bond between two like atoms of a non-metal or metalloid to those atoms.", "Electrons between the atoms, as in an electride, count as an atom's unless the density has a maximum there."], "structure": {"cell": {"a": 4.152, "b": 9.631, "c": 5.341}, "sites": [["Y", "4c", 0, 0.2977, 0.25], ["Rh", "4c", 0, 0.5894, 0.25], ["Cu", "4a", 0, 0, 0]], "relaxed_in": "r²SCAN", "starting_structure": "a calculated one from the Alexandria database"}, "values": {"mean_charges_e": {"Y": 1.63, "Rh": -1.33, "Cu": -0.3}, "mean_basin_volumes_Å3": {"Y": 15.1, "Rh": 22.7, "Cu": 15.6}}, "ground_state": {"method": "r²SCAN", "program": "our DFT code", "energy_above_hull_meV_per_atom": 47, "magnetic_order": "none"}, "run_times": {"this_property": ["Our DFT code, r²SCAN single point with Bader charges (6 atoms, 900 k-points): 32 s on 4 vCPUs (AMD EPYC)."]}}